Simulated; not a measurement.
{"material": "amorphous Si₆₈Ca₃₂ oxynitride with 23% N", "nominal_atomic_percent": {"Ca": 12.77, "N": 13.82, "O": 46.28, "Si": 27.13}, "how_its_cells_were_made": "The learned potential PET-MAD-S 1.6 cooled 6 melts of about 102 atoms (starting temperature 3700 to 4400 K) at 81 to 96 K/ps, with its pressure corrected to DFT's, to 45% of their starting temperature, and then to 300 K in a few ps. VASP, in r²SCAN+rVV10 without spin, then relaxed each glass's atoms and volume at 0 K. Springs kept the hot anions from pairing. So fast a quench leaves more disorder than a real glass has, and the composition may really crystallise or unmix.", "cell": "Number 6 of 6. One cell's values scatter about the glass's.", "atoms_in_the_cell": {"Ca": 13, "N": 14, "O": 48, "Si": 28}, "structure": {"method": "A learned potential's quench, last relaxed in r²SCAN+rVV10 by our DFT code.", "cubic_cell_side_angstrom": 11.172, "positions_angstrom": {"Ca": [[9.62, 1.78, 0.75], [10.65, 7.9, 3.82], [1.44, 9.54, 6.33], [7.24, 2.65, 6.67], [1.64, 5.89, 5.64], [0.26, 4.82, 8.74], [4.67, 8.32, 6.54], [2.52, 2.11, 2.0], [10.9, 4.77, 1.52], [7.68, 10.22, 8.73], [0.06, 1.72, 5.09], [8.17, 4.35, 9.34], [6.26, 9.04, 2.88]], "N": [[5.48, 1.37, 10.82], [3.09, 8.39, 0.01], [3.88, 10.59, 9.36], [8.11, 7.84, 3.89], [7.1, 9.09, 10.74], [4.59, 6.11, 7.45], [5.92, 0.95, 5.09], [8.17, 0.44, 10.52], [8.84, 8.61, 6.55], [4.0, 1.59, 8.12], [8.2, 0.13, 6.54], [3.92, 8.64, 2.81], [1.63, 6.86, 3.21], [10.09, 6.89, 8.51]], "O": [[6.9, 11.09, 1.65], [0.73, 0.82, 2.98], [4.84, 1.24, 2.39], [10.25, 7.96, 11.07], [9.75, 6.48, 2.31], [9.0, 9.88, 1.36], [3.46, 10.31, 6.58], [3.38, 8.07, 8.52], [0.71, 0.88, 9.14], [9.46, 3.2, 2.54], [1.88, 5.96, 7.82], [10.84, 10.49, 10.84], [3.61, 5.98, 1.46], [7.86, 2.97, 11.15], [1.75, 1.5, 6.43], [8.68, 3.58, 5.04], [0.42, 2.76, 11.01], [6.9, 2.68, 3.27], [9.41, 5.99, 5.99], [2.92, 7.88, 5.34], [5.81, 10.64, 7.41], [3.24, 5.91, 10.01], [3.44, 5.21, 4.14], [0.14, 7.67, 6.08], [3.19, 3.69, 6.33], [2.79, 1.68, 10.68], [7.64, 5.15, 3.15], [1.39, 9.51, 9.12], [1.85, 3.08, 8.64], [5.62, 4.48, 5.53], [5.43, 6.91, 10.92], [10.23, 5.32, 10.6], [2.35, 10.59, 1.58], [0.08, 4.13, 5.43], [8.02, 6.59, 10.32], [6.59, 6.98, 6.05], [1.59, 9.53, 3.95], [10.18, 10.25, 8.17], [9.66, 3.77, 7.52], [1.85, 4.21, 2.26], [7.09, 4.8, 7.55], [6.54, 9.41, 5.27], [0.12, 9.38, 2.0], [4.26, 2.81, 4.04], [10.71, 10.61, 5.57], [7.19, 7.23, 1.58], [4.72, 10.27, 0.88], [7.07, 2.23, 8.77]], "Si": [[3.29, 6.37, 8.42], [9.68, 6.76, 10.09], [2.69, 2.42, 7.3], [7.63, 8.09, 5.44], [3.84, 6.78, 0.07], [5.58, 1.86, 3.78], [8.21, 6.62, 2.75], [9.96, 7.28, 6.92], [7.15, 1.79, 10.29], [2.95, 9.18, 9.63], [9.5, 10.26, 6.56], [7.77, 10.37, 0.38], [6.93, 7.49, 11.15], [4.09, 1.09, 9.82], [3.48, 9.38, 1.38], [1.15, 10.47, 2.69], [2.6, 5.58, 2.7], [1.38, 2.13, 9.91], [6.67, 10.95, 5.95], [5.47, 0.49, 1.1], [4.22, 11.08, 7.69], [4.13, 4.06, 5.05], [5.97, 5.59, 6.76], [10.35, 9.33, 0.69], [8.2, 3.65, 3.43], [2.63, 8.14, 3.78], [9.78, 4.4, 6.04], [0.16, 10.55, 9.29]]}}, "density": {"method": "The volume that VASP's r²SCAN+rVV10 gave after the learned potential's quench.", "known_error": "It was 4% from the measured density (root mean square) in 45 oxide glasses and dense films.", "g_per_cm3": 2.71}, "thermal_conductivity": {"method": "Calculated by the harmonic theory of Allen and Feldman, in r²SCAN+rVV10 without spin, by our plane-wave PAW DFT code. That relaxed the cell's atoms again at its volume, to 0.003 eV/Å, and found its force constants by perturbation theory, at 500 eV and Γ. They were interpolated to 4×4×4 wavevectors, with the long-ranged forces of the Born charges. A mode's diffusivity sums its couplings to the others by the heat flux, and we gave that sum's delta function a Gaussian's standard deviation of 1.4 meV, which is four spacings of the lower half of the modes. The modes have Bose–Einstein statistics, and the structure is frozen at every temperature. Anharmonicity, the long free paths of sound waves, any electrons' heat and a film's interfaces are left out.", "known_error": "It usually reads low, and it failed its check on films. For about 55 bulk oxide glasses at room temperature, it gave a median 0.8 of the measured value, and 0.65 to 1.1 for eight in ten. About a quarter of those were measured as diffusivities, which we multiplied by our own heat capacities. For 19 oxide and nitride films the median was 0.8 too, but that range was 0.5 to 1.6, and it predicted the changes between one laboratory's films no better than assuming none. In–Zn and In–Ga–Zn oxides read 0.45 to 0.75, and no oxide of Hf or Zr could be checked. Other temperatures are nearly unchecked, and the cold values can be much lower still, as Si₃N₄'s was at 100 K.", "at_300_k_w_per_m_k": 0.95, "along_x_y_and_z_at_300_k_w_per_m_k": [0.945, 0.916, 0.988], "by_temperature_w_per_m_k": {"100 K": 0.486, "150 K": 0.673, "200 K": 0.799, "250 K": 0.886, "300 K": 0.95, "400 K": 1.03, "500 K": 1.08, "600 K": 1.11}}, "dielectric_response": {"method": "Perturbation theory in r²SCAN+rVV10 by our DFT code, on a shifted 2×2×2 mesh, with the ions' part from the harmonic modes at Γ. One soft mode can dominate that part in a cell.", "known_error": "These weren't themselves checked against measurements. In 356 oxide cells both constants were a median 2% above those of a method in VASP, whose static constant erred by about 25% against measured oxides. That one was 1.6 to 1.8 times too high for five of nine films with much La or Zr, and only 0.4 to 0.6 of the four highest measured constants, those of Nb₂O₅, SrTa₂O₆, LaLuO₃ and a bismuth borate.", "electronic_dielectric_constant": 2.81, "static_dielectric_constant": 11.9, "mean_born_charges_e": {"Ca": 2.36, "N": -2.14, "O": -1.84, "Si": 3.14}}, "run_times": ["r²SCAN+rVV10 relaxation, perturbation theory with a field and Allen–Feldman sums in our DFT code (103 atoms): 455 s on 16 vCPUs (AMD EPYC)."]}